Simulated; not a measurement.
{"material": "amorphous Ge₄₄As₂₀Te₃₆", "family": "selector and phase-change alloys", "design": {"base": "Ge", "second": "As", "second_percent": 20, "third": "Te", "third_percent": 36, "fourth": null, "fourth_percent": 0}, "nominal_atomic_percent": {"As": 20.0, "Ge": 44.0, "Te": 36.0}, "method": "One cell of this glass, which learned potentials quenched from the melt and DFT then relaxed. One cell's values scatter about the glass's. The melts were cooled under a load, which was chosen to bring six trial glasses near their measured densities. So fast a quench leaves more disorder than a real glass has, and the composition may really crystallise or unmix. VASP then calculated the cells in r²SCAN+rVV10 at one k-point, without spin. A cell counts as relaxed if no force is over 0.15 eV/Å. A learned potential proposes how the ions follow a strain or a field, and directions in which it slides are pinned. That can leave one cell's modulus a fifth too high. The moduli are Voigt's averages, an upper bound. Neighbours are counted within 0.4 Å of the sum of their covalent radii but not across four-membered rings, and their means are over the atoms. The mean bond length averages each kind of bond's median. The formation energy is from the elements' crystals and molecules, whose runs had their own cutoff and k-meshes, with no correction. The electrons' responses are plain r²SCAN's. The spectrum is of independent electrons on a finer mesh, with the empty bands raised by HSE06's shift. Tauc's line is fitted where α is 100,000 to 400,000 per cm. The index is at 1550 nm, from that spectrum alone. The index leaves out the defects' absorption, below the Tauc gap or under 0.25 eV in r²SCAN. A nearly gapless cell's index can be a fifth from the others'.", "check_against_measurements": {"summary": "Against measurements on chalcogenide films and glasses, this method's mean error, and its root-mean-square error in a change, were: density 3% low and 4% (32 cases, and 1 with no value); Young's modulus 14% low and 20% (32 cases); index 7% high and 11% (18 cases); dielectric constant κ 4% high and 24% (8 cases, and 2 with no value); Tauc gap 22% low and 29% (27 cases). Over amorphous materials of all sorts, they were 1% high and 2% for 50 bond lengths, and 1% high and 13% for 53 coordination numbers. Between like materials the Tauc gap did no better than predicting no change. There were too few cases to judge dielectric constant κ. No formation energy or thermal conductivity was compared.", "properties": {"density": {"bar": "met", "least_change_taken_as_resolved": "10%"}, "Young's modulus": {"bar": "missed, with an error in a change of 20%, against a bar of 13% and 44% for predicting no change", "least_change_taken_as_resolved": "22%"}, "refractive index": {"bar": "missed, with an error in a change of 11%, against a bar of 3.5% and 22% for predicting no change", "least_change_taken_as_resolved": "13%"}, "mean bond length": {"bar": "missed, with an error in a change of 2.7% among films, against a bar of 2% and 22% for predicting no change", "least_change_taken_as_resolved": "4%"}, "mean coordination number": {"bar": "missed, with an error in a change of 13% (15% among films), against a bar of 10% and 69% for predicting no change", "least_change_taken_as_resolved": "17%"}}, "failed": {"Tauc gap, between like materials": "an error in a change of 29%, against a bar of 9% and 24% for predicting no change"}}, "atoms_in_the_cell": {"As": 20, "Ge": 44, "Te": 36}, "density_g_per_cm3": 5.413, "youngs_modulus_gpa": 30.809, "mean_coordination": 3.12, "mean_bond_length_angstrom": 2.614, "formation_energy_ev_per_atom": 0.09, "bulk_modulus_gpa": 25.099, "shear_modulus_gpa": 11.891, "failures": [], "structure_from_the_learned_potential": {"cubic_cell_side_angstrom": 14.122, "positions_angstrom": {"As": [[4.708, 8.427, 12.596], [7.327, 5.546, 2.28], [0.587, 3.889, 4.765], [6.768, 1.576, 12.201], [14.057, 0.367, 3.519], [12.806, 2.22, 4.656], [11.191, 1.356, 10.695], [1.097, 4.005, 7.213], [8.72, 9.089, 8.092], [4.176, 6.369, 13.867], [6.353, 6.784, 5.737], [9.628, 2.276, 3.189], [1.945, 7.047, 0.531], [5.317, 7.932, 10.177], [7.055, 3.975, 12.848], [2.809, 10.98, 13.452], [8.581, 0.396, 13.505], [0.302, 10.367, 3.771], [0.81, 3.692, 10.259], [13.726, 9.554, 1.541]], "Ge": [[5.103, 11.802, 5.085], [3.381, 0.434, 8.441], [8.026, 1.492, 1.5], [1.207, 9.982, 11.884], [7.523, 8.95, 10.213], [6.728, 3.522, 1.084], [11.447, 11.895, 6.2], [4.296, 7.06, 7.22], [6.902, 9.039, 6.387], [11.85, 3.237, 7.197], [1.03, 7.544, 12.43], [4.975, 6.457, 2.255], [13.669, 1.557, 10.333], [4.802, 0.792, 13.681], [8.333, 6.897, 0.078], [11.897, 2.943, 2.472], [8.939, 11.571, 7.471], [1.81, 1.556, 4.574], [4.241, 1.403, 3.835], [13.699, 12.459, 4.959], [2.837, 5.435, 3.35], [13.617, 8.594, 5.4], [8.685, 4.381, 4.138], [6.61, 8.689, 14.118], [11.04, 9.73, 11.693], [9.733, 1.841, 6.973], [1.585, 1.573, 7.054], [2.334, 0.845, 12.993], [3.525, 4.576, 7.281], [2.871, 10.148, 3.57], [6.972, 13.093, 8.267], [10.17, 10.217, 14.08], [8.02, 5.997, 7.506], [3.879, 4.521, 11.945], [0.665, 10.027, 7.469], [13.004, 5.279, 10.274], [10.492, 1.858, 13.02], [11.288, 8.872, 9.161], [13.081, 5.997, 4.394], [13.437, 11.769, 0.598], [5.156, 12.703, 0.887], [1.525, 12.936, 0.248], [7.523, 11.171, 11.225], [2.101, 9.44, 1.206]], "Te": [[7.616, 11.108, 13.87], [11.038, 9.501, 5.217], [8.349, 1.092, 9.104], [7.616, 3.34, 6.329], [13.27, 0.775, 7.827], [13.233, 11.528, 12.108], [4.816, 10.296, 7.278], [5.601, 9.008, 2.38], [5.551, 12.681, 10.506], [4.544, 3.932, 4.872], [4.397, 2.836, 9.103], [1.449, 3.468, 12.873], [10.991, 12.368, 1.242], [4.177, 2.766, 1.315], [10.128, 0.086, 5.003], [7.812, 11.015, 4.942], [2.915, 12.95, 2.476], [10.037, 8.226, 1.572], [2.335, 10.135, 9.593], [2.436, 6.396, 10.538], [9.888, 12.024, 10.669], [1.54, 13.976, 10.704], [9.203, 7.537, 11.55], [12.718, 6.606, 12.498], [9.636, 4.277, 13.496], [12.547, 5.352, 1.879], [1.773, 12.236, 6.375], [5.44, 0.094, 6.382], [2.577, 7.483, 5.067], [6.821, 13.739, 2.763], [13.041, 6.942, 8.252], [12.57, 1.466, 0.417], [10.639, 5.579, 5.521], [6.347, 5.581, 9.744], [12.669, 11.231, 8.547], [10.798, 3.832, 9.806]]}}, "structure_relaxed_by_dft": {"cubic_cell_side_angstrom": 14.177, "positions_angstrom": {"As": [[4.7, 8.583, 12.739], [7.439, 5.525, 2.325], [0.564, 3.986, 4.815], [6.777, 1.645, 12.208], [14.149, 0.362, 3.347], [12.888, 2.197, 4.468], [11.238, 1.364, 10.583], [1.187, 3.947, 7.276], [8.668, 8.958, 8.183], [4.204, 6.447, 13.902], [6.51, 6.757, 5.892], [9.917, 2.189, 3.117], [1.969, 7.007, 0.534], [5.246, 8.161, 10.305], [7.068, 4.045, 12.86], [2.805, 10.971, 13.626], [8.569, 0.421, 13.517], [0.328, 10.166, 3.814], [0.883, 3.793, 10.159], [13.801, 9.589, 1.561]], "Ge": [[4.658, 11.763, 5.232], [3.4, 0.431, 8.483], [8.216, 1.587, 1.462], [1.165, 10.058, 12.022], [7.486, 9.14, 10.324], [6.83, 3.558, 1.062], [11.911, 11.844, 6.026], [4.441, 6.917, 7.378], [6.836, 9.068, 6.452], [11.844, 3.221, 7.156], [1.016, 7.563, 12.483], [4.964, 6.406, 2.241], [13.751, 1.66, 10.262], [4.861, 0.861, 13.722], [8.425, 6.941, 0.138], [12.038, 3.033, 2.247], [8.744, 11.702, 7.241], [1.771, 1.654, 4.466], [4.239, 1.41, 3.761], [13.988, 12.44, 4.757], [2.751, 5.418, 3.377], [13.505, 8.486, 5.521], [8.79, 4.184, 4.051], [6.658, 8.726, 0.027], [11.104, 9.839, 11.772], [9.738, 1.733, 7.052], [1.611, 1.497, 6.984], [2.412, 0.878, 12.982], [3.628, 4.469, 7.263], [2.954, 9.855, 3.673], [6.883, 13.247, 8.229], [10.25, 10.324, 0.017], [8.171, 6.39, 7.823], [3.94, 4.571, 12.0], [0.704, 9.978, 7.583], [13.051, 5.28, 10.207], [10.511, 1.835, 12.908], [11.333, 8.919, 9.234], [12.972, 6.033, 4.495], [13.519, 11.894, 0.739], [5.263, 12.892, 0.962], [1.575, 13.023, 0.312], [7.561, 11.386, 11.31], [2.126, 9.376, 1.276]], "Te": [[7.684, 11.161, 13.997], [10.983, 9.519, 5.288], [8.303, 1.114, 9.166], [7.609, 2.856, 5.972], [13.339, 0.766, 7.787], [13.288, 11.693, 12.282], [4.765, 10.284, 7.466], [5.623, 8.96, 2.424], [5.511, 12.841, 10.549], [4.588, 3.955, 4.784], [4.427, 2.813, 9.176], [1.541, 3.452, 12.896], [11.047, 12.432, 1.431], [4.243, 2.837, 1.285], [9.994, 13.67, 5.548], [7.539, 11.048, 4.861], [2.998, 13.009, 2.516], [9.976, 8.398, 1.707], [2.332, 10.278, 9.755], [2.49, 6.449, 10.587], [9.972, 12.161, 10.812], [1.542, 14.106, 10.702], [9.198, 7.684, 11.641], [12.804, 6.439, 12.533], [9.692, 4.267, 13.361], [12.657, 5.533, 1.907], [1.77, 12.288, 6.455], [5.231, 0.095, 6.391], [2.562, 7.446, 5.17], [6.799, 14.11, 2.89], [13.143, 6.989, 8.208], [12.709, 1.571, 0.144], [10.537, 5.493, 5.566], [6.324, 5.823, 9.797], [12.685, 11.329, 8.549], [10.805, 3.867, 9.716]]}}, "run_times": ["melt and quench on a learned NEP in LAMMPS, and an anneal on PET-MAD-S 1.6, 6 runs (100 atoms): 847 to 887 s each on 4 vCPUs (AMD EPYC).", "r²SCAN+rVV10 relaxation in VASP, 6 runs (100 atoms): 517 to 940 s each on 16 vCPUs (AMD EPYC, Intel Xeon).", "r²SCAN response to a field in VASP, 2 runs (100 atoms): 2,679 to 3,767 s each on 16 vCPUs (AMD EPYC).", "r²SCAN+rVV10 force constants in VASP, 2 runs (100 atoms): 417 to 555 s each on 16 vCPUs (AMD EPYC).", "r²SCAN+rVV10 elastic constants in VASP, 6 runs (100 atoms): 581 to 1,498 s each on 16 vCPUs (AMD EPYC, Intel Xeon).", "HSE06 levels in VASP, 4 runs (100 atoms): 205 to 303 s each on 16 vCPUs (AMD EPYC).", "r²SCAN optical spectrum in VASP, 4 runs (100 atoms): 455 to 740 s each on 16 vCPUs (AMD EPYC).", "r²SCAN response to a field in VASP, with no result, 2 runs: 71 to 94 s each on 16 vCPUs (AMD EPYC)."]}